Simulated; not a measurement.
{"formula": "PrDyS3", "space_group": "Pnma", "property": "band gap", "method": {"name": "HSE06, without phonons or spin–orbit coupling", "program": "our DFT code", "known_error": "In our tests on six semiconductors with 4f electrons in the core, HSE06's gap was narrower than the measured one, mostly an edge of absorption, by 0.35 eV on average and by up to 0.6."}, "notes": ["Real 4f levels can lie within the gap, and absorb light below it.", "The remaining notes are on the crystal's structure and ground state.", "Pr and Dy are calculated as trivalent, with their 4f electrons held in the core, so those moments and levels are left out. Their PAW files are pslibrary's, regenerated with an added f projector that was set by agreement with VASP."], "values": {"band_gap_eV": 1.49, "gap_type": "direct", "valence_top_at": "Γ", "conduction_bottom_at": "Γ", "least_direct_gap_eV": 1.49}, "structure": {"cell": {"a": 7.431, "b": 4.013, "c": 15.433}, "sites": [["Pr", "4c", 0.1432, 0.25, 0.2005], ["Dy", "4c", 0.2696, 0.25, 0.9566], ["S", "4c", 0.0122, 0.25, 0.3957], ["S", "4c", 0.1499, 0.25, 0.7853], ["S", "4c", 0.3739, 0.25, 0.561]], "relaxed_in": "r²SCAN", "starting_structure": "a calculated one from the Alexandria database"}, "ground_state": {"method": "r²SCAN", "program": "our DFT code", "energy_above_hull_meV_per_atom": 1, "band_gap_eV": 1.05, "magnetic_order_without_4f_moments": "none"}, "run_times": {"this_property": ["Our DFT code, HSE06 single point with band energies (20 atoms, 32 k-points, bands at 3 k-points): 2.7 min on 32 vCPUs (Intel Xeon)."]}}